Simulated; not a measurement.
{"formula": "LaRhAl4", "space_group": "Pmma", "property": "Bader charges", "method": {"name": "r²SCAN, with Bader's analysis of the density", "program": "our DFT code", "known_error": "In our tests on over 100 crystals, our DFT code's and VASP's mean charges of an element differed by 0.01 e in the median, and by about 0.3 e at most, in perchlorates, where our DFT code's match a calculation with all the electrons."}, "notes": ["Sites are numbered by element in the order of the structure's list, and are given only where an element's atoms differ by 0.05 e or more.", "A Bader charge is not an oxidation state: in a salt it's usually smaller, and in an alloy it also counts how the atoms share the space.", "Our own script averages the atoms' charges, and gives any maximum of the density on a bond between two like atoms of a non-metal or metalloid to those atoms.", "Electrons between the atoms, as in an electride, count as an atom's unless the density has a maximum there."], "structure": {"cell": {"a": 7.777, "b": 4.168, "c": 7.077}, "sites": [["La", "2e", 0.25, 0, 0.3804], ["Rh", "2e", 0.25, 0, 0.8117], ["Al", "2a", 0, 0, 0], ["Al", "2f", 0.25, 0.5, 0.0444], ["Al", "4j", 0.0663, 0.5, 0.7058]], "relaxed_in": "r²SCAN", "starting_structure": "a calculated one from the Open Quantum Materials Database"}, "values": {"mean_charges_e": {"La": 1.27, "Rh": -4.45, "Al": 0.8}, "charges_of_unlike_sites_e": {"Al1": 1.47, "Al2": 0.56, "Al3": 0.57}, "mean_basin_volumes_Å3": {"La": 23.1, "Rh": 35.6, "Al": 14.0}}, "ground_state": {"method": "r²SCAN", "program": "our DFT code", "energy_above_hull_meV_per_atom": 22, "magnetic_order": "none"}, "run_times": {"this_property": ["Our DFT code, r²SCAN single point with Bader charges (12 atoms, 400 k-points): 15 s on 16 vCPUs (AMD EPYC)."]}}